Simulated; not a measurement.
{"property": "XPS core-level shifts at a defect", "host": "α-Al₂O₃", "formula": "Al2O3", "space_group": "R-3c", "defect": "Ge on a site of Al next to Si on a site of Al", "symbol": "Ge_Al–Si_Al(-2)", "charge": -2, "series": ["Core-level shifts of Si in α-Al₂O₃", "Core-level shifts of Ge in α-Al₂O₃", "Core-level shifts of the host's atoms around a guest on a site of Al next to Si on a site of Al in α-Al₂O₃"], "method": "Every value is calculated by DFT, and not measured, in the plane-wave PAW program VASP 6.6.1. The cell has 190 sites, on a lattice from r²SCAN in our DFT code, with one mean-value k-point, a cutoff of 410 eV, a finer grid for the density than usual and the PAW files Al_GW, Ge_d_GW, O and Si_GW. The start is the lowest state of this charge in an earlier search of many sites, shapes and spins, in r²SCAN and HSE06. Its relaxation is in the meta-GGA r²SCAN, as a closed shell. That state's bonds, charges and core levels are used to choose at most three atoms, within 5.5 Å of the defect. On that structure, r²SCAN, the screened hybrid HSE06 and the GGA PBEsol give each one's binding energy as the difference of two total energies (ΔSCF), without and with a whole core hole. Its electron leaves the cell, the valence electrons relax, and the atoms and the other core electrons are held. The hole has no spin, and there is no spin–orbit coupling. Such an energy holds a constant of the PAW file, so only its shift is given, from a reference in the same supercell. Our own code aligns each cell with the perfect one by its far atoms' core levels, and takes out the potential of a charged defect's images, as Kumagai and Oba's point charges (Phys. Rev. B 89, 195205) in the crystal's calculated static permittivity. Bader charges are from critic2, with the smooth valence density summed in the whole density's basins, so they can differ from all-electron ones. The warm-ups start from neutral atoms' density, which in a charged cell draws a harmless warning from VASP's mixer (BRMIX).", "definitions": "A positive shift is to a higher binding energy. It's that between two peaks of one sample, with one Fermi level, in the limit of few defects. A defect that moves the Fermi level also moves all the peaks together, which isn't counted. A charged defect's own potential is counted, with no screening by free carriers or by a nearby defect of the other sign. The initial-state part is from the Kohn–Sham core level in the ground state, and the screening part is the rest, which is negative where the electrons screen the hole better than at the reference. The final state is the one that an SCF with a closed shell reached, and there are no satellites, widths or intensities. Few atoms lie beside a dilute defect, so a shift doesn't show that its peak could be seen. A small v is a vacancy.", "lab_check": "This method missed its lab check, whose mark was a mean miss of 25%. On 36 shifts of a host's atom with one or two known bonds changed, r²SCAN's mean miss was 0.63 eV, or 56% of the measured shifts' mean size (59% in HSE06 and 52% in PBEsol). Of the 34 that were measured at 0.3 eV or more, it gave 33 the right sign and 1 almost no shift, but it gave the smaller shift of Si–H in silicon the wrong sign. All are lines of O, C, Si, Ge or As, so no metal's line was checked, and none was measured at a lone defect in a bulk crystal. They are of the same bond at a surface, at an interface or in a film, where its strain, screening and charge differ. Our shift was too large in 13 of the 14 where our defect was charged (mostly O–H), and too small in 15 of the 22 where it was neutral. On 6 shifts between two forms of a guest, mostly in heavily doped or implanted samples, r²SCAN's mean miss was 2.55 eV (89%), with every sign right. Most of that miss is from two shifts in SiO₂ between forms of opposite charge, which it made about 2.5 times too large.", "known_error": "In our tests in r²SCAN, a cell about twice as large moved 35 shifts at 16 charged defects by a mean 0.02 eV (1.5% of their mean size) and at most 0.08, and 12 shifts at 6 neutral ones by a mean 0.04 eV (6%) and at most 0.15, at a deep defect in silicon. A cutoff of 600 eV with harder PAW files for the light elements moved 20 shifts by a mean 0.01 eV (0.7%). Like atoms' core levels in the perfect cells differ by up to 0.04 eV, and mostly by under 0.01, so a shift of under 0.1 eV means little. Searching 61 defects again, with three times the random moves, found a lower state at 7 of their 183 stable charges (4%).", "notes": ["In our tests on a few gas molecules, the frozen core of this PAW file for Si made Si 2p shifts about 10% larger than all-electron ΔSCF's in PySCF with bonds to F or Cl, and about 20% with bonds to O."], "lines": [{"line": "Si 2p", "atom": "Si1", "which": "the defect's own Si", "neighbours_in_r²SCAN": "3 O at 1.63 Å and 1 Ge at 2.21 Å", "Bader_charge_in_r²SCAN_e": 2.54, "against": "the line of Si_Al(+1) in the same crystal", "shift_eV": {"r²SCAN": -3.42, "HSE06": -3.37, "PBEsol": -3.21}, "agreement_between_methods": "The three methods agree on the sign. They span 0.21 eV, or 6% of their mean size.", "parts_in_r²SCAN_eV": {"initial_state": -3.33, "screening": -0.09}, "alignment_and_images_included_in_r²SCAN_eV": -0.96, "reference_sites_in_r²SCAN": [{"neighbours": "6 O at 1.76 to 1.87 Å", "Bader_charge_e": 3.23}]}, {"line": "Ge 2p", "atom": "Ge2", "which": "the defect's own Ge", "neighbours_in_r²SCAN": "3 O at 2.01 Å, 1 Si at 2.21 Å and 1 Al at 2.56 Å", "Bader_charge_in_r²SCAN_e": 0.54, "against": "the line of Ge_Al(+1) in the same crystal", "shift_eV": {"r²SCAN": -4.51, "HSE06": -4.52, "PBEsol": -4.25}, "agreement_between_methods": "The three methods agree on the sign. They span 0.27 eV, or 6% of their mean size.", "parts_in_r²SCAN_eV": {"initial_state": -3.95, "screening": -0.56}, "alignment_and_images_included_in_r²SCAN_eV": -0.93, "reference_sites_in_r²SCAN": [{"neighbours": "6 O at 1.85 to 1.96 Å", "Bader_charge_e": 2.52}]}, {"line": "O 1s", "atom": "O5", "which": "the O whose bonds the defect changes most, or one of several such, which is on or near a site of its own, 1.6 Å from the nearest part of the defect", "neighbours_in_r²SCAN": "1 Si at 1.63 Å and 2 Al at 1.84 to 1.86 Å", "Bader_charge_in_r²SCAN_e": -1.67, "against": "the line of O in the perfect crystal", "shift_eV": {"r²SCAN": -0.18, "HSE06": -0.17, "PBEsol": -0.24}, "agreement_between_methods": "The three methods agree on the sign. They span 0.07 eV, or 36% of their mean size.", "parts_in_r²SCAN_eV": {"initial_state": -0.17, "screening": -0.01}, "alignment_and_images_included_in_r²SCAN_eV": -0.6, "reference_sites_in_r²SCAN": [{"neighbours": "4 Al at 1.86 to 1.97 Å", "Bader_charge_e": -1.68}]}], "structure_in_r²SCAN": {"shape": "One Si lies between the sites, with 3 O at 1.63 Å and 1 Ge at 2.21 Å. One Ge lies between the sites, with 3 O at 2.01 Å, 1 Si at 2.21 Å and 1 Al at 2.56 Å. A 6-fold site of Al is empty, 1.06 Å from the Si and 1.15 Å from the Ge. A 6-fold site of Al is empty, 1.59 Å from the Si and 3.80 Å from the Ge. The two empty sites are 2.65 Å apart. Those two atoms are 2.21 Å apart.", "largest_force_eV_per_Å": 0.03, "triplet_above_the_closed_shell_at_this_structure_and_k_point_eV": 3.74, "nearest_and_most_shifted_atoms": {"columns": "atom, x, y and z (Å from the defect's middle), Bader charge (e), and initial-state shift (eV; Al 2p, Ge 2p, O 1s and Si 2p) from its own site in the perfect crystal, or for one of the defect's own atoms from its reference", "rows": ["Si1 0.000 0.002 0.423 +2.54 -3.33", "Ge2 0.000 0.001 -1.790 +0.54 -3.95", "O3 0.862 1.343 0.785 -1.67 -0.16", "O4 -1.592 0.078 0.785 -1.67 -0.17", "O5 0.731 -1.415 0.785 -1.67 -0.17", "O6 -0.897 -1.783 -1.539 -1.60 -0.82", "O7 1.995 0.116 -1.539 -1.60 -0.82", "O8 -1.097 1.671 -1.539 -1.60 -0.82", "O9 -1.039 -1.486 2.914 -1.64 -2.15", "O10 1.808 -0.155 2.914 -1.65 -2.15", "O11 -0.768 1.646 2.914 -1.64 -2.15", "Al12 0.000 0.002 -4.353 +2.51 -0.20", "O13 0.987 -1.511 -3.725 -1.69 -0.61", "O14 -1.803 -0.096 -3.725 -1.69 -0.61", "O15 0.818 1.612 -3.725 -1.69 -0.61", "Al16 -2.345 -1.375 1.636 +2.52 -0.83", "Al17 -2.337 1.359 3.666 +2.52 -0.90", "Al18 2.345 1.347 3.666 +2.52 -0.89", "Al19 -2.350 -1.386 4.197 +2.52 -0.90", "Al20 2.377 -1.340 4.197 +2.52 -0.90", "Al21 -0.026 2.731 4.197 +2.52 -0.90"]}, "references": {"Ge_Al(+1)": "One Ge lies on a 6-fold site of Al, with 6 O at 1.85 to 1.96 Å.", "Si_Al(+1)": "One Si lies on a 6-fold site of Al, with 6 O at 1.76 to 1.87 Å."}, "primitive_cell_Å": ["-4.7596 0.0000 0.0000", "2.3798 -4.1219 0.0000", "-2.3798 1.3740 4.3321"], "supercell_matrix": [[-2, -3, -1], [0, 2, -1], [3, 0, -1]], "nearest_image_Å": 12.7}, "run_times": ["r²SCAN relaxation in VASP, with core levels and a triplet's single point, 3 runs (190 atoms): 514 to 1,134 s each on 16 vCPUs (AMD EPYC).", "r²SCAN relaxation of the perfect cell in VASP, with core levels (190 atoms): 185 s on 16 vCPUs (Intel Xeon).", "r²SCAN single point in VASP, and its Bader charges in critic2, 4 runs (190 atoms): 328 to 443 s each on 16 vCPUs (AMD EPYC, Intel Xeon).", "r²SCAN single points without a core hole and with each, in VASP, from a semilocal warm-up, 4 runs (190 atoms): 386 to 1,052 s each on 16 vCPUs (AMD EPYC).", "HSE06 single point without a core hole, in VASP, from a semilocal warm-up, 4 runs (190 atoms): 898 to 1,335 s each on 16 vCPUs (AMD EPYC, Intel Xeon).", "HSE06 single point with a core hole, in VASP, from a semilocal warm-up, 6 runs (190 atoms): 1,065 to 1,264 s each on 16 vCPUs (AMD EPYC, Intel Xeon).", "PBEsol single points without a core hole and with each, in VASP, from a semilocal warm-up, 4 runs (190 atoms): 163 to 457 s each on 16 vCPUs (AMD EPYC).", "PBEsol single point without a core hole, in VASP, from a semilocal warm-up (190 atoms): 137 s on 16 vCPUs (AMD EPYC)."]}